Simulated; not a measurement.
{"formula": "Cu2MoO4", "space_group": "Fddd", "property": "point defect", "of": {"defect": "Mo vacancy"}, "method": {"name": "r²SCAN supercell at one k-point, searched from several starting structures in PBEsol, corrected for its size, and set against HSE06's band edges", "program": "VASP 6.6.1, with our DFT code for the band edges and the permittivity, and pydefect 0.10.1 for the correction"}, "notes": ["Charges from +2 to −6 were calculated, in a supercell of 70 atoms whose images lie 9.9 Å apart. There, at one mean-value k-point, away from Γ, VASP relaxed ten defect structures with PBEsol, and then, with r²SCAN, the best at each charge that the defect held. A relaxation stops, often at its first step in the second functional, once it is predicted to gain under 4 meV more in the first or 8 meV in the second, and that gain is counted. One that runs out of steps may have up to 50 meV left. The size correction (after Kumagai and Oba) uses a static permittivity of 7.4 to 9.7 by axis.", "The remaining notes are on the crystal's structure and ground state.", "r²SCAN binds monovalent Cu in oxides too weakly against divalent Cu and the metal, by about 0.1 eV for each Cu atom in our test against measurement. So it makes Cu₂O unstable against CuO and Cu, though the real one is stable.", "r²SCAN puts Cu's and Ag's filled d levels too high, so such a compound's gap is typically 0.8 to 1.5 eV too narrow, and can close."], "caution": "Some of these results are doubtful; see the notes after them.", "structure": {"origin_choice": 2, "cell": {"a": 8.917, "b": 9.26, "c": 9.949}, "sites": [["Cu", "16g", 0.125, 0.125, 0.4927], ["Mo", "8a", 0.125, 0.125, 0.125], ["O", "32h", -0.0133, 0.267, 0.4833]], "relaxed_in": "r²SCAN", "starting_structure": "a calculated one from the Open Quantum Materials Database"}, "values": {"stable_charges": null, "transition_levels": null, "formation_energy_with_fermi_level_at_valence_band_top_eV": null, "formation_energy_with_fermi_level_in_mid_gap_eV": null}, "ground_state": {"method": "r²SCAN", "program": "our DFT code", "energy_above_hull_meV_per_atom": 52, "magnetic_order": "none"}, "notes_on_the_results": {"notes": ["The band edges are HSE06's, by our DFT code, 2.5 eV apart. Aligned by the mean electrostatic potential, HSE06's valence-band top lies 0.66 eV below r²SCAN's, and its conduction-band bottom 0.26 eV above r²SCAN's, whose gap is 1.62 eV with the supercell's settings. Unless it is said below, a deep level stays put while those edges move, so its depth changes by that edge's shift.", "The defect's levels aren't settled, since at a charge of −4 and −6 the whole cell rearranged. Started from the same rearrangement, the perfect supercell gains nothing that matters in PBEsol, so the rearrangement is the defect's own, and reaches too far for this cell.", "These further numbers aren't settled. States at a charge of −4 and −6 aren't counted, since the whole cell rearranged. If they are counted, then by r²SCAN's own states, at −4 and −6, (−4/−6) lies 1.16 eV above the valence-band top. A carrier in a wide orbital is counted from its band edge there, and moves with it from r²SCAN to HSE06. The energy of so spread a hole depends on the cell. At its one k-point, the perfect crystal's highest filled level lies 0.17 eV below the valence-band top. The formation energy in mid-gap is then 4.30 eV, under the conditions of growth that favour the defect most.", "The remaining notes are on the crystal's structure and ground state.", "The crystal's relaxation moved far from the starting structure."], "on_the_method": {"known_error": "This sort of defect wasn't checked systematically, but donors' levels deeper than 0.1 eV were 0.4 eV from measured ones on average, and anion vacancies' 0.6 eV; formation energies were 0.5 eV off for Schottky and Frenkel pairs, nearly all in halides, and a like calculation of neutral oxygen vacancies was 0.8 eV off."}}, "run_times": {"this_property": ["Our DFT code, r²SCAN single point (14 atoms, 4×4×4 k-mesh): 17 s on 4 vCPUs (Intel Xeon Platinum 8259CL).", "Our DFT code, HSE06 single point with band energies (14 atoms, 4×4×4 k-mesh, bands at 2 k-points): 68 s on 16 vCPUs (AMD EPYC).", "Our DFT code, r²SCAN single point with band energies (14 atoms, 5×5×5 k-mesh, bands at 4 k-points): 36 s on 4 vCPUs (AMD EPYC 7R43).", "Our DFT code, r²SCAN DFPT Γ-point phonons, permittivity and Born charges with their ground state (14 atoms, 75 k-points, further k-points of its own for the field's response): 2.5 min on 4 vCPUs (Intel Xeon 6975P-C).", "pydefect, finite-size charge corrections, 14 runs: 2 to 4 s each on 4 vCPUs, summing to 33 s.", "Its runs, timed or not, include those on the perfect crystal, and any on an element, but not those behind its hull of competing phases."]}}